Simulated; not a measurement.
{"film": "amorphous In₂O₃ (in cells of 150 atoms)", "defect": "one added H", "series": "Added H atoms in amorphous In₂O₃ (in cells of 150 atoms), from site to site", "method": "Plane-wave PAW DFT in our DFT code, at the one k-point (¼, ¼, ¼) and at the film's own fixed lattice. r²SCAN found the structures, with the middle of a smooth cutoff at 330 eV in the searches and then at 540 eV. HSE06, DD-PBE0 and HISS are single points at those structures, at 510 eV. DD-PBE0 has 1/ε∞ = 0.238 of exact exchange, by the film's calculated ε∞, and HISS is a double range-separated hybrid. An even number of electrons was relaxed without spin, and then tested for a lower magnetic state in r²SCAN, but in the hybrids only at saddles with a narrow gap. \"HSE06, relaxed\" is no single point, but has each structure converged again in HSE06. At each charge DFT relaxed starting structures about the site, and for a full shell that stayed there a learned potential proposed more. The lowest form at the site was taken, which needn't be the lowest in the cell. Where hops were searched, it then settled, step by step, into any lower minimum that it reaches with its electrons kept, either over less than 0.2 eV or, if that minimum is no hop away, by a way no higher than its lowest hop. Values are for the settled form unless they say otherwise. H was searched throughout one sphere, of radius 3.5 Å about an O, so its forms lie at different places. At +1 it's a hydroxyl. At −1 it was searched as H⁻ on metal, and separately as a hydroxyl beside two electrons that metals trap within 4.2 Å of the H, and a level takes the lower of those in each method unless it says otherwise. That second search mostly began by drawing two metals together as the O between them made way, or by making room for a lone pair on any Sn, Sb or Ge. It had no learned potential, hops or settling, so how fast its form arises is unknown, and charge 0 wasn't started from it. A formation energy has the Fermi level at the conduction edge, counts O from ½O₂ and H from ½H₂ at rest, and has Kumagai and Oba's correction for a charge's images. A level (q/q′) is the Fermi level at which those charges tie. Levels are counted from the same method's conduction edge in the perfect cell, with its atoms at rest, so a negative one is in the gap and a positive one in the band. That edge is at Γ, from a 2×2×2 mesh. Electrons that spread over more than a quarter of the atoms are the band's, and give no value. Atoms' shares and charges, lengths and harmonic wavenumbers are r²SCAN's. A free energy adds the ideal gas and three modes for each atom that comes or goes, and no other change in the film's vibrations or edges. To see whether the glass itself had relaxed, each full shell's form was undone, with any missing O put back in the best of up to 25 holes. A form one hop away wasn't, and may include such a gain. It's the end of one of the lowest few hops, and others may end lower. A metal counts as bonded to O and to H within 2.65 and 2.45 Å for In. A bond to O is broken or made if it passes that by 0.15 Å on both sides. Coordinates are in Å from the O, the vacant site, the H or the middle of two H.", "film's_making": "The film is modelled by 6 cubic and periodic cells of 150 atoms, with no surface and no hydrogen of their own. They're fully oxidised (In at +3), so no cation dopes them, and they have no carriers. A learned potential cooled each from a melt, at 30 K/ps from 1,900 to 700 K, at no pressure. 6 more of this film's cells were dropped for beginning to crystallise. r²SCAN relaxed the cells to zero pressure, though a cube keeps a shear stress, mostly of 1 to 2 GPa, and aged them: it put a vacancy (neutral, and +2) or a proton at each O, or a hydride beside each metal atom, relaxed, undid that and relaxed again, and kept forms that were over 0.04 eV lower with no O–O or metal–metal bond. A wider search can still find lower ones. A sputtered or ALD film isn't made so, and its structure may differ.", "known_errors": "A random sample of defects was repeated, across some tens of amorphous oxides of In or Sn with various other cations. At the same structures, 34 r²SCAN levels differed in VASP by 0.03 eV, and 70 formation energies by 0.05 (root mean squares; 2 and 4% of the gap). From each method's conduction edge, 136 levels lay on average 0.53 eV higher in r²SCAN than in the RPA with G₀W₀'s edge, and 0.38 higher in HSE06 (20 and 14% of G₀W₀'s gap). DD-PBE0's and HISS's differed from the RPA's by 2 and 4% of it (root mean squares), though their gaps are 19 and 23% wider. None of those was a one-electron level, or that of a hydroxyl's own search. At 16 sites in ten oxides with other cations than In, Ga and Zn, about 50% more starts were added to r²SCAN's search for a hydroxyl at −1. Fourteen kept their energy within 0.05 eV. One came out 0.09 eV higher, and one 0.74 lower, which lowers its level by about a third of r²SCAN's gap. The following tests are of the same methods in amorphous In–Ga–Zn oxides. At 34 sites r²SCAN's search was repeated with twice the effort and another seed. Of their 60 forms, 49 kept their energy within 0.05 eV. Seven came out lower, by up to 0.4 eV (about 30% of r²SCAN's gap), and four higher, by up to 0.75. Forms in five compositions were relaxed again in cells eight times as large, in r²SCAN at the lower cutoff and with no new search. Some bare vacancies then gave their electrons to the band, and fell by 0.4 to 1.5 eV (30% of r²SCAN's gap or more), so the small cell can hold forms that a film wouldn't. They were all three neutral ones whose filled level lay within 0.3 eV of the conduction edge, three of 13 from there to 0.7, and seven of nine at +1 within 0.6, but none of 13 deeper forms. With electrons kept at the defect, 39 levels moved by 0.05 eV (root mean square; 4% of that gap), and 81 formation energies by 0.06, but 20 others, in which more than five atoms move over 0.5 Å, by 0.18 (15%). Those tests were made before the hydroxyl was searched at −1. With about twice the starts its energy stayed within 0.05 eV at 17 of 24 sites, fell at six, by up to 0.3 eV (about 25% of r²SCAN's gap), and rose at one, by 0.4. A site then also starts from the whole cell's other minima, which lowered about one in eight, by a median of 0.3 eV and up to 1.2. Others may be missed by as much. In cells eight times as large, 20 forms with two electrons trapped beside one H were relaxed again too. Five of the nine whose filled level lay over r²SCAN's conduction edge or within 0.3 eV of it gave them to the band, but none of 11 deeper ones. With their electrons kept, their levels moved by 0.05 eV (root mean square; 3% of r²SCAN's gap). With the hydroxyl, 13 r²SCAN levels differed in VASP by 0.02 eV (2% of the gap), and 11 lay on average 0.57 eV over the RPA's, HSE06's 0.36 over, DD-PBE0's 0.04 under and HISS's 0.06 over (19, 12, 1 and 2% of G₀W₀'s gap). The correction for images puts its whole charge at the H, which by a model of two point charges lowers its level by about 0.02 eV.", "lab_check": "Nothing that this method gives for defects in this film has been checked against measurements. Against six measured amorphous oxides with Sn or Mg, HSE06's gaps were on average 31% too narrow, and HISS's and DD-PBE0's 12 and 15% off (root mean squares). What follows is of the same method in oxides of In, Ga and Zn alone. We found no measured thermodynamic level or formation energy of this defect in an amorphous film, so those and their trends with composition are unchecked. r²SCAN and HSE06 make H a shallow donor in crystalline ZnO, In₂O₃ and β-Ga₂O₃, as H or muonium is observed to be, while DD-PBE0 and HISS put its (+1/−1) level 0.3 eV under β-Ga₂O₃'s conduction edge. In dense amorphous InGaZnO₄ each method makes the lowest H⁺ stabler than the lowest H⁻ up to the conduction edge, in all eight cells, and in HSE06 no neutral atom was stable at any of 58 sites, as measured carriers and muons imply. A hydroxyl beside two trapped electrons, which was searched after that check, is stabler than the cell's lowest H⁺ at the edge in one of them in DD-PBE0 and HISS, and in none in r²SCAN or HSE06. With no bar set, H⁻'s filled level there (at the 50 or so sites where it stood out from the valence band) was on average 27% shallower in HSE06 than a measured state that grows with H but may be OH's, and 3 to 6% deeper in HISS and DD-PBE0. Five of hydrogen's harmonic wavenumbers in crystalline ZnO and In₂O₃ were 5.3% from measured ones in r²SCAN (root mean square, with the stretches' anharmonicity taken out), which just misses our bar of 5%. HSE06's gap of amorphous InGaZnO₄ is 21% under measured ones, and DD-PBE0's and HISS's are 8 to 9% over.", "cell": {"atoms": "In60 O90", "side_Å": 12.61, "film's_density_g/cm³": 7.01}, "site": "cell 2, site 137, an O that was chosen at random, apart from its cell's others", "cell's_gap_eV": {"r²SCAN": 0.78, "HSE06": 1.74, "DD-PBE0": 2.32, "HISS": 2.67, "HSE06, relaxed": 1.84}, "calculated_static_permittivity_in_the_correction": 16.6, "charges": [{"charge": "+1", "starting_structures": "57, of which 7 went to another place or bonding", "hydrogen_is": "a hydroxyl", "hydrogen": [{"nearest_O_Å": 0.972, "next_O_Å": 2.12, "between_those_O_Å": 2.82, "nearest_O's_metals": "In at 2.12 Å (5 O), In at 2.17 Å (5 O), In at 2.39 Å (6 O)", "Bader_charge_e": 0.58}], "from_the_chosen_site_Å": 2.92, "film's_change": {"furthest_move": "O by 0.95 Å", "move_over_0.5_Å": "2 O", "bonds_broken": "2 In–O", "bonds_made": "1 In–O"}, "atoms_within_3.5_Å_xyz": "H 0.00 0.00 0.00; O 0.76 -0.60 -0.05; O -1.90 -0.38 0.86; O -0.90 0.47 -1.92; In 0.93 -0.57 -2.22; In -0.59 -2.08 1.25; In 2.06 -0.05 1.53; O 0.68 2.62 -0.65; In -1.43 2.27 -0.83; O 0.47 -0.90 2.64; In -2.59 -0.76 -1.37; O -1.33 -2.67 -0.82; In -1.93 1.10 2.38; O -1.24 2.84 1.31", "H's_wavenumbers_cm⁻¹": [3621, 955, 722], "formation_energy_eV": {"r²SCAN": -1.28, "HSE06": -1.15, "DD-PBE0": -0.89, "HISS": -0.79, "HSE06, relaxed": -1.11}, "of_which_the_images'_correction_in_r²SCAN_eV": 0.08}, {"charge": "0", "searched_without": "any start from the hydroxyl beside trapped electrons, which with one electron may be a form too, and the lowest", "starting_structures": "2, of which 1 trapped their charge elsewhere in the film and 1 gave electrons to the conduction band", "no_form": "r²SCAN found none here, and the hybrids weren't tried."}, {"charge": "−1", "searched_as": "H⁻ on metal", "starting_structures": "45, of which 5 went to another place or bonding and 10 gave electrons to the conduction band", "hydrogen_is": "H on metal", "hydrogen": [{"nearest_O_Å": 2.423, "its_metals": "In at 1.75 Å (4 O), In at 2.03 Å (5 O)", "Bader_charge_e": -0.38}], "from_the_chosen_site_Å": 1.94, "film's_change": {"furthest_move": "O by 0.83 Å", "move_over_0.5_Å": "2 O", "bonds_broken": "1 In–O", "bonds_made": "2 In–O"}, "atoms_within_3.5_Å_xyz": "H 0.00 0.00 0.00; In 0.30 1.43 -0.96; In -0.72 -1.68 -0.88; O 1.24 -1.11 -1.76; O -1.46 1.92 0.41; O -0.98 -2.02 1.13; O 1.91 -0.30 1.67; In 2.80 -0.50 -0.25; O -2.74 -0.64 -0.78; In 0.18 -1.31 2.64; O 2.44 1.54 -0.95; O 0.45 1.22 -3.12; O 0.05 0.68 3.38; In -0.85 2.41 2.36", "H's_wavenumbers_cm⁻¹": [1683, 924, 642], "highest_filled_Kohn–Sham_level_with_over_8%_on_H,_where_near_or_over_the_valence_edge_eV": {"HSE06": -1.77, "DD-PBE0": -2.35, "HISS": -2.56, "HSE06, relaxed": -1.84}, "formation_energy_eV": {"r²SCAN": 1.71, "HSE06": 1.62, "DD-PBE0": 1.36, "HISS": 1.27, "HSE06, relaxed": 1.59}, "of_which_the_images'_correction_in_r²SCAN_eV": 0.05, "to_add_for_a_free_energy_eV": {"for its H, against 0.05 bar of H₂": {"100 °C": 0.32}}}, {"charge": "−1", "searched_as": "a hydroxyl beside two trapped electrons", "starting_structures": "94, of which 68 gave electrons to the conduction band, 2 trapped their charge elsewhere in the film and 1 went to another place or bonding", "hydrogen_is": "a hydroxyl", "hydrogen": [{"nearest_O_Å": 1.003, "next_O_Å": 1.56, "between_those_O_Å": 2.56, "nearest_O's_metals": "In at 2.17 Å (6 O), In at 2.24 Å (6 O)", "Bader_charge_e": 0.6}], "trapped_electrons": {"of_the_highest_filled_level": "In with 4 O has 18% (and gains 0.57 e), In with 5 O has 13% (and gains 0.38 e)", "closest_of_those_metals": "In–In at 3.00 Å, against 3.43 in the perfect film"}, "from_the_chosen_site_Å": 2.7, "film's_change": {"furthest_move": "O by 1.85 Å", "move_over_0.5_Å": "2 O", "bonds_broken": "2 In–O", "bonds_made": "2 In–O"}, "atoms_within_3.5_Å_xyz": "H 0.00 0.00 0.00; O -0.28 0.94 -0.20; O 0.60 -1.42 0.25; In 1.12 0.52 2.03; O -1.16 -0.42 2.04; In -0.91 0.43 -2.30; In -2.18 1.16 0.81; In 1.45 -1.54 -1.67; O 1.25 0.54 -2.49; O 2.70 0.79 0.60; In -1.13 -2.38 1.26; O -0.53 -1.62 -2.57; O -2.80 0.66 -1.21; In 2.30 1.82 -1.19", "H's_wavenumbers_cm⁻¹": [2889, 1264, 1036], "trapped_electrons'_Kohn–Sham_level_eV": {"r²SCAN": 0.27, "HSE06": -0.09, "DD-PBE0": -0.64, "HISS": -0.43, "HSE06, relaxed": -0.37}, "formation_energy_eV": {"r²SCAN": 1.6, "HSE06": 1.4, "DD-PBE0": 1.16, "HISS": 1.19, "HSE06, relaxed": 1.34}, "of_which_the_images'_correction_in_r²SCAN_eV": 0.07, "relaxed_at_+1,_in_r²SCAN_at_the_lower_cutoff": {"over_the_form_given_at_+1_eV": 0.44, "film's_furthest_atom_from_its_first_place_Å": 0.75}}], "level_(+1/−1)_from_the_conduction_edge_eV": {"r²SCAN": 1.44, "HSE06": 1.27, "DD-PBE0": 1.02, "HISS": 0.99, "HSE06, relaxed": 1.22}, "that_level_with_each_form_at_−1_eV": {"searched as H⁻ on metal": {"r²SCAN": 1.49, "HSE06": 1.38, "DD-PBE0": 1.12, "HISS": 1.03, "HSE06, relaxed": 1.35}, "searched as a hydroxyl beside two trapped electrons": {"r²SCAN": 1.44, "HSE06": 1.27, "DD-PBE0": 1.02, "HISS": 0.99, "HSE06, relaxed": 1.22}}, "stable_charge_at_the_conduction_edge,_before_any_hop": {"r²SCAN": "+1", "HSE06": "+1", "DD-PBE0": "+1", "HISS": "+1", "HSE06, relaxed": "+1"}, "those_methods_agree_on_it": true, "notes": ["In the second form at −1, in r²SCAN and HSE06, the highest filled level lies over the conduction edge or within 0.3 eV of it, so in a larger cell the band may take its electrons."], "note_on_the_runs": "A run of rough relaxations has up to four, with the time of all and the steps of the longest.", "run_times": ["rough r²SCAN relaxations of a search, in our DFT code, 59 runs (150 to 151 atoms): 46 to 2,698 s each on 4 vCPUs (AMD EPYC, Intel Xeon).", "relaxations with a learned potential, and not DFT, 2 runs (151 atoms): 3 to 5 s each on one shared H100.", "r²SCAN relaxation and single point, in our DFT code, 6 runs (150 to 151 atoms): 129 to 314 s each on 8 vCPUs (AMD EPYC, Intel Xeon).", "single points in HSE06, DD-PBE0, HISS, with the search for lower states, in our DFT code, 3 runs (151 atoms): 684 to 1,467 s each on 16 vCPUs (AMD EPYC, Intel Xeon).", "HSE06 relaxation and single point, in our DFT code, 3 runs (151 atoms): 366 to 511 s each on 16 vCPUs (AMD EPYC).", "r²SCAN force constants by finite differences, in our DFT code, 3 runs (151 atoms): 192 to 409 s each on 8 vCPUs (AMD EPYC).", "the molecule H₂ in each method, in our DFT code (2 atoms): 105 s on 8 vCPUs (AMD EPYC).", "single points in HSE06, DD-PBE0, HISS, with the search for lower states, in our DFT code (150 atoms): 45 s on one H100.", "HSE06 relaxation and single point, in our DFT code (150 atoms): 25 s on one H100.", "single points in r²SCAN, HSE06, DD-PBE0, HISS, with the search for lower states, in our DFT code (150 atoms): 3,987 s on 32 vCPUs (Intel Xeon).", "single points in HSE06, with the search for lower states, in our DFT code (150 atoms): 543 s on 32 vCPUs (AMD EPYC)."]}